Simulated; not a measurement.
{"formula": "C17H13AgClN3S", "space_group": "P-1", "property": "Bader charges", "method": {"name": "r²SCAN+rVV10, with Bader's analysis of the density", "program": "our DFT code", "known_error": "In our tests on over 100 crystals, our DFT code's and VASP's mean charges of an element differed by 0.01 e in the median, and by about 0.3 e at most, in perchlorates, where our DFT code's match a calculation with all the electrons."}, "notes": ["Sites are numbered by element in the order of the structure's list, and are given only where an element's atoms differ by 0.05 e or more.", "A Bader charge is not an oxidation state: in a salt it's usually smaller, and in an alloy it also counts how the atoms share the space.", "Our own script averages the atoms' charges, and gives any maximum of the density on a bond between two like atoms of a non-metal or metalloid to those atoms.", "The remaining notes are on the crystal's structure and ground state.", "r²SCAN+rVV10 puts Cu's and Ag's filled d levels too high, so such a compound's gap is typically 0.6 to 1.1 eV too narrow, and can close."], "values": {"mean_charges_e": {"Ag": 0.47, "C": 0.17, "N": -1.32, "H": 0.08, "S": 0.27, "Cl": -0.66}, "charges_of_unlike_sites_e": {"C1": 1.02, "C2": 0.89, "C3": 0.45, "C4": -0.04, "C5": 0.37, "C6": -0.04, "C7": -0.02, "C8": -0.23, "C9": -0.06, "C10": 0.39, "C11": 0.32, "C12": -0.03, "C13": -0.06, "C14": 0.0, "C15": -0.03, "C16": -0.05, "C17": -0.03, "N1": -1.26, "N2": -1.38, "N3": -1.32, "H1": 0.06, "H2": 0.07, "H3": 0.09, "H4": 0.16, "H5": 0.08, "H6": 0.07, "H7": 0.07, "H8": 0.13, "H9": 0.06, "H10": 0.05, "H11": 0.07, "H12": 0.06, "H13": 0.07}, "mean_basin_volumes_Å3": {"Ag": 24.1, "C": 10.3, "N": 13.0, "H": 6.3, "S": 23.6, "Cl": 31.0}}, "structure": {"cell": {"a": 9.322, "b": 9.48, "c": 9.813, "alpha": 105.09, "beta": 102.62, "gamma": 107.89}, "sites": [["Ag", "2i", 0.0041, 0.0027, 0.3119], ["C", "2i", 0.0243, 0.2781, 0.0167], ["C", "2i", 0.1328, 0.9877, 0.1648], ["C", "2i", 0.1746, 0.5248, 0.1553], ["C", "2i", 0.1758, 0.4564, 0.6289], ["C", "2i", 0.2166, 0.9096, 0.9674], ["C", "2i", 0.2128, 0.6127, 0.6368], ["C", "2i", 0.2331, 0.6696, 0.2725], ["C", "2i", 0.2518, 0.5066, 0.0468], ["C", "2i", 0.2949, 0.3968, 0.644], ["C", "2i", 0.3219, 0.0567, 0.0578], ["C", "2i", 0.3437, 0.2503, 0.3065], ["C", "2i", 0.3674, 0.7907, 0.2801], ["C", "2i", 0.3685, 0.7094, 0.6597], ["C", "2i", 0.3859, 0.6281, 0.0537], ["C", "2i", 0.4436, 0.7703, 0.1725], ["C", "2i", 0.451, 0.4941, 0.668], ["C", "2i", 0.4892, 0.6508, 0.6766], ["N", "2i", 0.045, 0.3919, 0.1346], ["N", "2i", 0.1015, 0.8689, 0.0349], ["N", "2i", 0.2688, 0.101, 0.1771], ["H", "2i", 0.0546, 0.3803, 0.6106], ["H", "2i", 0.12, 0.6593, 0.6235], ["H", "2i", 0.1756, 0.6865, 0.3566], ["H", "2i", 0.2128, 0.8296, 0.865], ["H", "2i", 0.2668, 0.2744, 0.6363], ["H", "2i", 0.2678, 0.3176, 0.2978], ["H", "2i", 0.3404, 0.2157, 0.4041], ["H", "2i", 0.4296, 0.132, 0.0488], ["H", "2i", 0.3947, 0.8301, 0.6623], ["H", "2i", 0.4145, 0.9029, 0.3718], ["H", "2i", 0.4437, 0.6108, 0.9695], ["H", "2i", 0.4565, 0.553, 0.3224], ["H", "2i", 0.4489, 0.1337, 0.8149], ["S", "2i", 0.1564, 0.3153, 0.9163], ["Cl", "2i", 0.1775, 0.9533, 0.5598]], "relaxed_in": "r²SCAN+rVV10", "starting_structure": "a measured one from the Crystallography Open Database"}, "ground_state": {"method": "r²SCAN+rVV10", "program": "our DFT code", "energy_above_hull_meV_per_atom": 247, "magnetic_order": "none"}, "run_times": {"this_property": ["Our DFT code, r²SCAN+rVV10 single point with Bader charges (72 atoms, 4×4×4 k-mesh): 87 s on 16 vCPUs (Intel Xeon)."]}}